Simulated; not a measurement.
{"formula": "BaMg11Pd", "space_group": "C2/m", "property": "relaxed structure and formation energy", "method": {"name": "r²SCAN", "program": "dft", "known_error": "On alloys and other crystals with few anions or none in our tests, it missed measured formation enthalpies by 0.05 eV per atom and volumes by 1.5% on average. Its competing phases and elements may have used any of our builds. Put on one zero, their energies agreed within 0.13 meV per atom in nine of ten, but about one magnetic run in fifty ended in another state."}, "notes": ["A learned potential took the relaxation's first steps, and DFT finished it. No distortion of lower symmetry was looked for, except any that an order of spins or orbitals brings, so the crystal may be unstable against one.", "The hull is built from a list of measured and predicted phases of these elements, in the same method. Most of those were relaxed by a learned potential and then loosely by DFT, which in a few left the potential's cell as it was.", "In our tests the cohesive energies of 22 transition metals missed by 0.4 eV per atom on average, and a compound carries its elements' errors in proportion.", "The states at the Fermi level are averaged over about 0.1 eV.", "A label such as Mg1 counts that element's sites, in the structure's order.", "The formation energy is relative to bcc Ba, hcp Mg and fcc Pd (ferromagnetic in r²SCAN, unlike the real metal; the moments lower that metal by about 10 meV per Pd atom).", "Our list of phases has no other structure of this formula, so none was compared."], "values": {"formation_energy_eV_per_atom": -0.144, "energy_above_hull_meV_per_atom": 34, "cohesive_energy_eV_per_atom": 2.06, "band_gap_eV": 0.0, "states_at_fermi_level_per_eV_per_atom": 0.52, "unenhanced_sommerfeld_coefficient_mJ_per_K2_per_mol_of_atoms": 1.22, "density_g_per_cm3": 2.72, "volume_Å3_per_atom": 23.97, "magnetic_order": "none", "dimensions_of_bonding": 3, "is_polar": false, "nearest_neighbours_Å": {"Mg–Pd": 2.79, "Mg–Mg": 2.86, "Ba–Mg": 3.67}, "neighbours": {"Ba": "18 Mg at 3.67 to 3.95 Å and 2 Pd at 4.03 Å", "Mg1": "2 Pd at 2.86 Å, 8 Mg (4 at 3.00 and 4 at 3.07 Å) and 2 Ba at 3.91 Å [icosahedron]", "Mg2": "10 Mg at 2.86 to 3.29 Å and 2 Ba at 3.95 Å [icosahedron]", "Mg3": "1 Pd at 2.79 Å, 9 Mg at 3.00 to 3.49 Å and 2 Ba at 3.67 and 3.73 Å [distorted icosahedron]", "Mg4": "12 Mg at 3.04 to 3.64 Å, 1 Pd at 3.13 Å and 1 Ba at 3.70 Å", "Pd": "10 Mg (4 at 2.79, 2 at 2.86 and 4 at 3.13 Å) and 2 Ba at 4.03 Å [icosahedron]"}, "lowest_mixture_of_other_formulas": [{"formula": "Ba2Mg17", "space_group": "R-3m", "share_of_atoms": 0.541, "formation_energy_eV_per_atom": -0.068, "structure_is_from": "the Materials Project"}, {"formula": "Mg26Pd7", "space_group": "Fm-3", "share_of_atoms": 0.363, "formation_energy_eV_per_atom": -0.366, "structure_is_by_analogy": true}, {"formula": "Ba6Mg23", "space_group": "Fm-3m", "share_of_atoms": 0.097, "formation_energy_eV_per_atom": -0.084, "structure_is_from": "the Materials Project"}], "energy_above_that_mixture_meV_per_atom": 34}, "structure": {"cell": {"a": 5.722, "b": 14.722, "c": 7.812, "beta": 108.76}, "sites": [["Ba", "2a", 0, 0, 0], ["Mg", "2c", 0, 0, 0.5], ["Mg", "4e", 0.25, 0.25, 0], ["Mg", "8j", 0.0972, 0.3935, 0.2356], ["Mg", "8j", 0.1786, 0.1734, 0.3627], ["Pd", "2d", 0, 0.5, 0.5]], "relaxed_in": "r²SCAN", "before_relaxation": {"source": "a calculated one from the Alexandria database", "space_group": "C2/m", "cell": {"a": 5.709, "b": 14.719, "c": 7.906, "beta": 109.03}, "sites": [["Ba", "2a", 0, 0, 0], ["Mg", "2c", 0, 0, 0.5], ["Mg", "4e", 0.25, 0.25, 0], ["Mg", "8j", 0.0989, 0.3938, 0.2328], ["Mg", "8j", 0.1821, 0.1724, 0.3631], ["Pd", "2d", 0, 0.5, 0.5]]}}, "notes_on_the_results": {"notes": ["The relaxed crystal is itself among the listed phases, one from Alexandria.", "No moments survive from a start with parallel spins."]}, "run_times": {"relaxation_and_ground_state": ["The learned potential PET-MAD, first guess at the structure, which DFT may not use (13 atoms): 15 s on 4 vCPUs (AMD EPYC).", "r²SCAN single point, 2 runs (13 atoms): 16 s (120 k-points, light settings) and 22 s (36 k-points, spin-polarised) on 4 vCPUs (AMD EPYC).", "r²SCAN single point, 2 runs (13 atoms): 11 s (120 k-points, spin-polarised, light settings) and 17 s (324 k-points) on 16 vCPUs (AMD EPYC).", "r²SCAN relaxation (13 atoms, 160 k-points, 5 steps): 21 s on 16 vCPUs (AMD EPYC).", "r²SCAN single point with band energies (13 atoms, 160 k-points, bands at 243 k-points): 16 s on 16 vCPUs (AMD EPYC).", "Together these used 21 vCPU-minutes."]}}